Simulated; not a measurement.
{"material": "Pm-3m FeNi₃(100) on I4/m Ta₄N₅(001)", "family": "joints between two conductors", "design": {"substrate": "Ta4N5", "film": "FeNi3", "fit": 1}, "method": "One abrupt interface between two stoichiometric slabs in vacuum, at 0 K, with the film strained to the substrate. Indices are on the axes of each space group's standard setting. Each crystal was relaxed beforehand in r²SCAN+rVV10 in VASP. The learned potential PET-MAD ranked its faces and endings, and with D3 chose the arrangement, and but for magnetic metals and some other magnets set the film's thinning and inner displacements and each slab's far face, which DFT holds as they are. r²SCAN+rVV10 in our DFT code (PAW, 480 eV, dipole correction) relaxed up to 6 Å on each side of the interface, and the same atoms of each slab alone, for up to three pairs of endings. The values are those of the pair with the highest work of separation less the cost of its two cuts, which is the potential's less what the bare slabs gain in DFT.", "check_against_measurements": {"summary": "The works were compared with published values for 30 pairs. The 6 pairs of solid elements, whose values rest on estimated surface energies, were 0.27 J/m² off (root mean square), but the 24 of a metal on a carbide, nitride or boride, mostly measured as liquid drops and then raised by 28% (the median by which the solid metals' calculated surface energies exceed their liquids' measured surface tensions), were 1.3 J/m² too high on average, and their differences hardly beat predicting none (1.15 against 1.26 J/m²). The work functions of 41 faces, nearly all of elements, were 0.31 eV off, and 0.11 eV too low on average. Works between other compounds, and the distance, are unchecked. About a fifth of the library was added after this comparison: most of its magnets, ordered alloys and semimetals, every crystal of over 24 atoms, and those with Pr, Nd or a noble gas.", "properties": {"work of separation": {"bar": "missed, with an error in a change of 1.18 J/m², against a bar of 0.45 and 1.44 for predicting no change", "least_change_taken_as_resolved": "1.45 J/m²"}, "contact potential": {"bar": "missed, with an error in a change of 0.41 eV, against a bar of 0.30 and 0.82 for predicting no change", "least_change_taken_as_resolved": "0.45 eV"}}}, "warnings": ["Nothing tests how far the two crystals would react in time, or whether this interface could be grown. Other faces, endings or oxygen contents can give very different values."], "substrate": {"formula": "Ta4N5", "space_group": "I4/m", "lattice_lengths_A": [6.849, 6.849, 4.263], "face": "(001)", "cells_in_the_ending": 1, "outer_planes_before_relaxing": "Ta₄N₅, Ta₄N₅ at 2.1 Å", "on_the_relaxed_bare_face": "each element's outermost atom lies at a depth of 0.0 Å for N and 0.4 Å for Ta", "bare_work_function_eV": 2.79}, "film": {"formula": "FeNi3", "space_group": "Pm-3m", "lattice_lengths_A": [3.505, 3.505, 3.505], "face": "(100)", "cells_in_the_ending": 1, "outer_planes_before_relaxing": "Ni₂, FeNi at 1.8 Å", "on_the_relaxed_bare_face": "each element's outermost atom lies at a depth of 0.0 Å for Ni and 1.7 Å for Fe", "note": "The lattice lengths are the unstrained crystal's, and the bare levels the strained film's.", "bare_work_function_eV": 4.88}, "fit": "4 cells of FeNi₃(100) on 1 of Ta₄N₅(001), with [001] along [100], in 46.9 Å² and 118 atoms; the film is strained by −2.3% and −2.3% in the plane and +2.5% along its normal", "values": {"work_of_separation_J_per_m2": 3.04, "shortest_distance_across_A": 1.99, "contact_potential_eV": 2.09}, "standard_errors": {}, "definitions": {"work_of_separation_J_per_m2": "The energy to part the interface into two relaxed slabs, with the film still strained.", "shortest_distance_across_A": "The shortest distance between an atom of the substrate and one of the film.", "contact_potential_eV": "The film's work function less the substrate's, on the bare faces that join."}, "search": ["the learned potential PET-MAD, with D3's dispersion, relaxed 32 placings of 2 pairs of endings, and has a work of separation of 2.58 J/m² for this one", "Ta₄N₅ ends, before relaxing and in one cell of its face, in Ta₄N₅, Ta₄N₅ at 2.1 Å", "FeNi₃ ends, before relaxing and in one cell of its face, in Ni₂, FeNi at 1.8 Å", "the potential has no spin, and was given Cr in place of Fe", "in the search, ferromagnetic FeNi₃ kept its bulk's structure throughout"], "other_endings": ["in the same DFT with FeNi₃ ending in FeNi, Ni₂ at 1.8 Å, which ranks 0.36 J/m² behind: contact potential +2.14 eV and work of separation 2.68 J/m², with a bare work function of 4.94 eV for FeNi₃ and Ni–N nearest across (its joined cell's furthest atom, of Fe, moved 0.42 Å)"], "bonding": "shortest distance across 1.99 Å (Ni–N, the film's atom first); contacts within 1.17 times their covalent radii and 0.7 Å of both atoms' shortest: Ni–N 8.5 per nm² at 1.99 Å, Ni–Ta 17.1 per nm² at 2.47–2.68 Å", "structure": {"cell_A": [[6.849, 0.0, 0.0], [0.0, 6.849, 0.0], [0.0, 0.0, 40.32]], "symbols": "Ta Ta Ta Ta N N N N N Ta Ta Ta Ta N N N N N Ta Ta Ta Ta N N N N N Ta Ta Ta Ta N N N N N Ta Ta Ta Ta N N N N N Ta Ta Ta Ta N N N N N Fe Ni Ni Ni Fe Ni Ni Ni Fe Ni Ni Ni Fe Ni Ni Ni Fe Ni Ni Ni Fe Ni Ni Ni Fe Ni Ni Ni Fe Ni Ni Ni Fe Ni Ni Ni Fe Ni Ni Ni Fe Ni Ni Ni Fe Ni Ni Ni Fe Ni Ni Ni Fe Ni Ni Ni Fe Ni Ni Ni Fe Ni Ni Ni", "substrate_atoms": 54, "positions_from_the_learned_potential_A": [[1.39, 4.2, 7.68], [5.46, 2.64, 7.67], [2.64, 1.39, 7.67], [4.21, 5.46, 7.68], [3.42, 3.42, 7.34], [6.18, 4.69, 7.44], [0.68, 2.15, 7.44], [2.16, 6.17, 7.44], [4.69, 0.67, 7.44], [4.91, 0.68, 9.64], [1.93, 6.16, 9.64], [6.17, 4.91, 9.64], [0.68, 1.93, 9.64], [6.85, 6.84, 9.71], [2.79, 1.37, 9.65], [4.06, 5.47, 9.65], [5.47, 2.79, 9.65], [1.37, 4.06, 9.65], [1.48, 4.15, 11.78], [5.36, 2.69, 11.78], [2.69, 1.48, 11.78], [4.15, 5.36, 11.78], [3.42, 3.42, 11.81], [6.21, 4.72, 11.79], [0.64, 2.13, 11.79], [2.12, 6.22, 11.79], [4.72, 0.63, 11.79], [4.92, 0.73, 13.94], [1.94, 6.13, 13.94], [6.12, 4.91, 13.94], [0.72, 1.93, 13.94], [0.0, 6.84, 13.93], [2.79, 1.31, 13.89], [4.06, 5.54, 13.89], [5.54, 2.8, 13.89], [1.31, 4.06, 13.89], [1.48, 4.11, 16.01], [5.37, 2.74, 16.01], [2.74, 1.47, 16.01], [4.1, 5.36, 16.0], [3.42, 3.42, 15.97], [6.2, 4.76, 16.08], [0.65, 2.1, 16.09], [2.09, 6.2, 16.08], [4.75, 0.65, 16.08], [4.86, 0.88, 18.21], [1.99, 5.96, 18.21], [5.96, 4.85, 18.21], [0.88, 1.99, 18.21], [0.0, 0.0, 18.1], [2.8, 1.32, 18.18], [4.05, 5.53, 18.18], [5.53, 2.8, 18.18], [1.31, 4.04, 18.18], [3.39, 3.4, 32.98], [5.11, 1.68, 32.98], [5.11, 3.4, 31.19], [3.39, 1.68, 31.19], [3.39, 3.4, 29.39], [5.11, 1.68, 29.39], [5.11, 3.4, 27.59], [3.39, 1.68, 27.59], [3.39, 3.4, 25.8], [5.11, 1.68, 25.8], [5.11, 3.4, 24.0], [3.39, 1.68, 24.0], [3.39, 3.4, 22.2], [5.11, 1.68, 22.2], [5.11, 3.4, 20.41], [3.39, 1.68, 20.41], [6.82, 3.4, 32.98], [1.68, 1.68, 32.98], [1.68, 3.4, 31.19], [6.82, 1.68, 31.19], [6.82, 3.4, 29.39], [1.68, 1.68, 29.39], [1.68, 3.4, 27.59], [6.82, 1.68, 27.59], [6.82, 3.4, 25.8], [1.68, 1.68, 25.8], [1.68, 3.4, 24.0], [6.82, 1.68, 24.0], [6.82, 3.4, 22.2], [1.68, 1.68, 22.2], [1.68, 3.4, 20.41], [6.82, 1.68, 20.41], [3.39, 6.82, 32.98], [5.11, 5.11, 32.98], [5.11, 6.82, 31.19], [3.39, 5.11, 31.19], [3.39, 6.82, 29.39], [5.11, 5.11, 29.39], [5.11, 6.82, 27.59], [3.39, 5.11, 27.59], [3.39, 6.82, 25.8], [5.11, 5.11, 25.8], [5.11, 6.82, 24.0], [3.39, 5.11, 24.0], [3.39, 6.82, 22.2], [5.11, 5.11, 22.2], [5.11, 6.82, 20.41], [3.39, 5.11, 20.41], [6.82, 6.82, 32.98], [1.68, 5.11, 32.98], [1.68, 6.82, 31.19], [6.82, 5.11, 31.19], [6.82, 6.82, 29.39], [1.68, 5.11, 29.39], [1.68, 6.82, 27.59], [6.82, 5.11, 27.59], [6.82, 6.82, 25.8], [1.68, 5.11, 25.8], [1.68, 6.82, 24.0], [6.82, 5.11, 24.0], [6.82, 6.82, 22.2], [1.68, 5.11, 22.2], [1.68, 6.82, 20.41], [6.82, 5.11, 20.41]], "relaxed_positions_A": [[1.39, 4.2, 7.68], [5.46, 2.64, 7.67], [2.64, 1.39, 7.67], [4.21, 5.46, 7.68], [3.42, 3.42, 7.34], [6.18, 4.69, 7.44], [0.68, 2.15, 7.44], [2.16, 6.17, 7.44], [4.69, 0.67, 7.44], [4.91, 0.68, 9.64], [1.93, 6.16, 9.64], [6.17, 4.91, 9.64], [0.68, 1.93, 9.64], [6.85, 6.84, 9.71], [2.79, 1.37, 9.65], [4.06, 5.47, 9.65], [5.47, 2.79, 9.65], [1.37, 4.06, 9.65], [1.48, 4.15, 11.78], [5.36, 2.69, 11.78], [2.69, 1.48, 11.78], [4.15, 5.36, 11.78], [3.42, 3.42, 11.81], [6.21, 4.72, 11.79], [0.64, 2.13, 11.79], [2.12, 6.22, 11.79], [4.72, 0.63, 11.79], [4.9, 0.73, 13.99], [1.94, 6.12, 13.99], [6.11, 4.9, 13.99], [0.73, 1.94, 13.99], [-0.0, 6.85, 13.94], [2.79, 1.31, 13.88], [4.05, 5.53, 13.88], [5.53, 2.79, 13.88], [1.31, 4.05, 13.88], [1.48, 4.13, 16.03], [5.37, 2.72, 16.03], [2.72, 1.48, 16.03], [4.13, 5.37, 16.03], [3.42, 3.42, 16.02], [6.21, 4.74, 16.1], [0.63, 2.1, 16.1], [2.1, 6.21, 16.1], [4.74, 0.63, 16.1], [4.88, 0.79, 18.22], [1.96, 6.05, 18.21], [6.05, 4.88, 18.22], [0.79, 1.96, 18.21], [-0.0, -0.0, 18.13], [2.79, 1.32, 18.16], [4.05, 5.52, 18.16], [5.52, 2.79, 18.16], [1.32, 4.05, 18.16], [3.4, 3.4, 32.93], [5.11, 1.69, 32.93], [5.11, 3.4, 31.13], [3.4, 1.69, 31.13], [3.4, 3.4, 29.34], [5.11, 1.69, 29.34], [5.11, 3.4, 27.54], [3.4, 1.69, 27.54], [3.4, 3.4, 25.74], [5.11, 1.69, 25.74], [5.1, 3.4, 23.96], [3.4, 1.7, 23.95], [3.4, 3.4, 21.93], [5.06, 1.74, 22.17], [5.18, 3.17, 20.09], [3.17, 1.63, 20.09], [6.82, 3.4, 32.93], [1.69, 1.69, 32.93], [1.69, 3.4, 31.13], [6.82, 1.69, 31.13], [6.82, 3.4, 29.34], [1.69, 1.69, 29.34], [1.69, 3.4, 27.54], [6.82, 1.69, 27.54], [6.82, 3.4, 25.74], [1.69, 1.69, 25.74], [1.7, 3.4, 23.96], [6.82, 1.7, 23.96], [6.83, 3.4, 22.14], [1.74, 1.74, 22.18], [1.64, 3.65, 20.09], [6.9, 1.66, 20.55], [3.4, 6.82, 32.93], [5.11, 5.11, 32.93], [5.11, 6.82, 31.13], [3.4, 5.11, 31.13], [3.4, 6.82, 29.34], [5.11, 5.11, 29.34], [5.11, 6.82, 27.54], [3.4, 5.11, 27.54], [3.4, 6.82, 25.74], [5.11, 5.11, 25.74], [5.1, 6.82, 23.96], [3.4, 5.1, 23.96], [3.4, 6.82, 22.14], [5.06, 5.06, 22.18], [5.15, 6.9, 20.56], [3.65, 5.17, 20.09], [6.82, 6.82, 32.93], [1.69, 5.11, 32.93], [1.69, 6.82, 31.13], [6.82, 5.11, 31.13], [6.82, 6.82, 29.34], [1.69, 5.11, 29.34], [1.69, 6.82, 27.54], [6.82, 5.11, 27.54], [6.82, 6.82, 25.74], [1.69, 5.11, 25.74], [1.7, 6.83, 23.96], [6.83, 5.1, 23.96], [6.82, 6.83, 22.27], [1.74, 5.06, 22.18], [1.66, 6.75, 20.56], [6.75, 5.14, 20.57]], "largest_force_eV_per_A": 0.066}, "run_times": ["structure search with the learned potential PET-MAD and D3 (118 atoms): 247 s on 16 vCPUs (AMD EPYC).", "r²SCAN+rVV10 relaxation of a slab in our DFT code, 4 runs (54 to 118 atoms): 51 to 949 s each on 16 vCPUs (AMD EPYC, Intel Xeon).", "r²SCAN+rVV10 single point of a slab in our DFT code, 2 runs (118 atoms): 751 to 767 s each on 60 vCPUs (AMD EPYC, Intel Xeon).", "r²SCAN+rVV10 single point of a slab in our DFT code, 3 runs (54 to 64 atoms): 71 to 289 s each on 16 vCPUs (AMD EPYC).", "r²SCAN+rVV10 relaxation of a slab in our DFT code (118 atoms): 1,435 s on 16 vCPUs (AMD EPYC)."]}